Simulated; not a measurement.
{"formula": "Ca2YRh", "space_group": "Amm2", "property": "orbital make-up of the electronic states", "method": {"name": "r²SCAN+rVV10, with Löwdin's projections of the states", "program": "our DFT code", "known_error": "In our tests on 61 crystals, our DFT code and VASP agreed within 0.05 eV on a centre and 1 point on a share nine times in ten, but another choice of orbitals often changes a share by 10 to 60% of itself, and typically moves a centre by 0.1 eV, or by 0.3 for an early metal's d and 0.7 for a metal's p."}, "notes": ["Our DFT code projects the states on free atoms' orbitals, made orthogonal by Löwdin's method, and our own script averages over energy, so counts and shares are approximate.", "A shell's centre is the mean energy of the middle 80% of its filled states, over all its element's atoms, and its marks are the means around their 10% and 90% points. Its count includes its share of the bonds, so a formally empty shell has one too.", "Energies are from the Fermi level, and states are counted down to −12 eV, or −17 for Y 4d. A shell may have gaps between its marks, so its centre is a mean and needn't be a level. Weight in a distant band can pull a mark far out, and the centre too.", "Densities of states are of both spins, and are converged to about 5%, except beside narrow peaks and in dips. Those at the Fermi level are averaged over about 0.1 eV, so beside a steep edge they take in its tail.", "The rest of the states lies in shells that aren't named, such as most elements' outer s, or in no orbital, as between the atoms. Most metals' empty p shells aren't projected on, so their neighbours' counts and shares take in part of that weight.", "The empty d shell of Ca is projected on for the shares, and not for the counts.", "The d shells of Ca and Y are wide enough to take in part of the neighbours' states, so their weight in the filled states and at the Fermi level can be too high."], "structure": {"cell": {"a": 3.707, "b": 4.061, "c": 16.532}, "sites": [["Ca", "2a", 0, 0, 0], ["Ca", "2b", 0.5, 0, 0.3244], ["Y", "2a", 0, 0, 0.6752], ["Rh", "2b", 0.5, 0, 0.145]], "relaxed_in": "r²SCAN+rVV10", "starting_structure": "a calculated one from the Alexandria database"}, "values": {"filled_shells": {"Y 4d": {"electrons_per_atom": 2.1, "centre_eV": -1.75, "lower_mark_eV": -2.9, "upper_mark_eV": -0.2}, "Rh 4d": {"electrons_per_atom": 8.7, "centre_eV": -2.18, "lower_mark_eV": -2.8, "upper_mark_eV": -1.4}}, "states_at_the_fermi_level_per_eV_per_atom": 0.58, "mean_states_per_eV_per_atom_in_ranges_from_the_fermi_level": {"−1.5 to 0 eV": 0.64, "−0.3 to 0 eV": 0.86, "0 to 0.3 eV": 0.5, "0 to 1.5 eV": 0.94}, "shares_at_the_fermi_level_percent": {"Ca 3d": 38, "Y 4d": 25, "Rh 4d": 8, "the rest": 29}, "states_at_the_fermi_level_per_eV_per_atom_of_its_element": {"Ca 3d": 0.45, "Y 4d": 0.58, "Rh 4d": 0.19}}, "ground_state": {"method": "r²SCAN+rVV10", "program": "our DFT code", "energy_above_hull_meV_per_atom": 122, "magnetic_order": "none"}, "notes_on_the_results": {"notes": ["Within 1.5 eV of the Fermi level the density of states, per eV and atom and averaged over about 0.1 eV, is highest (1.62) at +1.35 eV. Within 1.5 eV of the Fermi level it is lowest (0.48) at +0.15 eV."]}, "run_times": {"this_property": ["Our DFT code, r²SCAN+rVV10 single point with density of states, 2 runs (4 atoms, 810 k-points, 5,202-point k-mesh for the density of states): 22 to 46 s each on 16 vCPUs.", "Of these, the runs added for the analysis of the shells (methods run: r²SCAN+rVV10) used 12 vCPU-minutes.", "Of these, the runs added for the analysis of the Fermi level (methods run: r²SCAN+rVV10) used 5.9 vCPU-minutes.", "A calculation may also rest on runs that weren't added for it."]}}